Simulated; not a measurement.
{"formula": "TlNO3", "space_group": "Pnma", "property": "Bader charges", "method": {"name": "r²SCAN, with Bader's analysis of the density", "program": "our DFT code", "known_error": "In our tests on over 100 crystals, our DFT code's and VASP's mean charges of an element differed by 0.01 e in the median, and by about 0.3 e at most, in perchlorates, where our DFT code's match a calculation with all the electrons."}, "notes": ["Sites are numbered by element in the order of the structure's list, and are given only where an element's atoms differ by 0.05 e or more.", "A Bader charge is not an oxidation state: in a salt it's usually smaller, and in an alloy it also counts how the atoms share the space.", "Our own script averages the atoms' charges, and gives any maximum of the density on a bond between two like atoms of a non-metal or metalloid to those atoms.", "The values leave out spin–orbit coupling.", "The remaining notes are on the crystal's structure and ground state.", "The gap in r²SCAN is typically 20 to 30% too narrow, by our tests."], "values": {"mean_charges_e": {"Tl": 0.88, "N": 0.89, "O": -0.59}, "charges_of_unlike_sites_e": {"O1": -0.61, "O2": -0.62, "O3": -0.57, "O4": -0.58, "O5": -0.57}, "mean_basin_volumes_Å3": {"Tl": 28.1, "N": 5.2, "O": 14.0}}, "structure": {"cell": {"a": 12.215, "b": 7.941, "c": 6.21}, "sites": [["Tl", "8d", 0.1261, 0.0047, 0.2094], ["N", "4c", 0.109, 0.25, 0.7367], ["N", "4c", 0.3608, 0.25, 0.1641], ["O", "4c", 0.0384, 0.25, 0.8866], ["O", "4c", 0.2917, 0.25, 0.011], ["O", "4c", 0.3265, 0.25, 0.3529], ["O", "4c", 0.4604, 0.25, 0.1201], ["O", "8d", 0.1428, 0.1128, 0.6655]], "relaxed_in": "r²SCAN", "starting_structure": "a measured one from the Crystallography Open Database"}, "ground_state": {"method": "r²SCAN", "program": "our DFT code", "energy_above_hull_meV_per_atom": 0, "magnetic_order": "none"}, "run_times": {"this_property": ["Our DFT code, r²SCAN single point with Bader charges (40 atoms, 72 k-points): 21 s on 16 vCPUs (AMD EPYC)."]}}